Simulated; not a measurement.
{"material": "amorphous Al₂Ba₂O₅ on Ge", "family": "amorphous insulators on silicon, germanium and other cubic channels", "design": {"channel": "Ge", "host": "Ba", "guest": "Al", "share": 0.5, "nitrogen": 0}, "what": "one cell of amorphous Al₂Ba₂O₅", "formula": "Al24Ba24O60", "method": "Quenched from the melt with the learned potential PET-MAD, which also gave the vibrations, and relaxed with its cell in r²SCAN (our DFT code). The gap with vibrations is from one snapshot, so its difference from the gap at rest is noisy. A gap is at Γ. It passes over one filled level for every 20 anions, and up to as many empty ones that are spread over fewer than ten atoms. Our DFT code is version 0.2.0, and VASP is version 6.6.1, in our patched build r10. PET-MAD gives forces in two ways, as the gradient of its energy and by a quicker direct prediction, which needn't agree with it. This cell was quenched with the gradient, and the glasses in the method's own check against measurements with the direct forces. The optical permittivity is from r²SCAN in VASP.", "check_against_measurements": {"summary": "This method failed its check, against internal photoemission from one group on 12 channels and photoemission from seven groups on silicon. Between channels, a change in the insulator's conduction edge over the channel's valence edge was 0.68 eV off (root mean square), where 0.5 was allowed and predicting no change gives 0.70. A change of insulator was 0.69 eV off for electrons, against 0.64, and 0.87 for holes, against 0.92. Without silica, both were about twice as far off as predicting no change. Against internal photoemission, the conduction edges of insulators other than silica lay 0.5 eV too low on silicon, on average, and 0.5 eV too high on germanium. Barriers for holes were 0.7 eV too high on average, and Al₂O₃'s and HfO₂'s on silicon 0.9 to 2.3 eV too high. Nine of the alloy channels weren't compared, SiGe among them. The channel's gap, which the barrier for electrons subtracts, is unchecked, as are the density, the permittivity and the bonds.", "properties": {}}, "caveats": ["By our own rule, a cell is partly crystallised if its cations' strongest Bragg peak is over half a perfect crystal's. Glassy ones have 0.15 to 0.4 of it, and some lie between.", "The hybrid's gaps of these glasses can miss those of real films by about 2 eV either way. Silica's is 9.9 eV against a measured 8.9 (Afanas'ev and Stesmans, 2000)."], "quench_ps": 13.8, "partly_crystallised": false, "density_g_cm3": 4.303, "optical_permittivity_zz": 2.967, "gap_ev": {"r2scan": 3.45, "hse06": 4.392, "dielectric_dependent_pbe0": 5.885, "dielectric_dependent_pbe0_with_vibrations": 5.683}, "cations": {"Al": {"anions_around": 4.042, "median_bond_angstrom": 1.773}, "Ba": {"anions_around": 5.792, "median_bond_angstrom": 2.726}}, "largest_force_left_ev_angstrom": 0.042, "structure_from_learned_potential": {"lattice_angstrom": [[12.409, 0.0, 0.0], [0.0, 12.409, 0.0], [0.0, 0.0, 12.409]], "sites_fractional": [["Ba", 0.5134, 0.0258, 0.5939], ["O", 0.7359, 0.5726, 0.9553], ["O", 0.8054, 0.646, 0.4914], ["Ba", 0.3276, 0.7996, 0.3419], ["Al", 0.043, 0.2672, 0.2033], ["Ba", 0.5484, 0.0802, 0.2974], ["O", 0.1874, 0.2793, 0.9229], ["Al", 0.1237, 0.7415, 0.0413], ["Al", 0.5293, 0.5608, 0.2454], ["O", 0.0271, 0.7922, 0.4381], ["Al", 0.632, 0.3472, 0.2201], ["O", 0.6324, 0.6581, 0.2484], ["Ba", 0.6923, 0.4575, 0.7811], ["Al", 0.8873, 0.5541, 0.5676], ["Al", 0.9207, 0.8791, 0.9524], ["Al", 0.317, 0.2544, 0.6239], ["Ba", 0.1068, 0.0059, 0.1131], ["Ba", 0.2719, 0.5435, 0.1635], ["Al", 0.7343, 0.1845, 0.7526], ["O", 0.8017, 0.9256, 0.012], ["O", 0.3195, 0.19, 0.7501], ["O", 0.7274, 0.4115, 0.1347], ["O", 0.5097, 0.3948, 0.9165], ["Ba", 0.8503, 0.0973, 0.2925], ["O", 0.1781, 0.6053, 0.3867], ["O", 0.0525, 0.4111, 0.2029], ["Al", 0.2547, 0.2506, 0.0476], ["O", 0.4142, 0.6132, 0.3033], ["O", 0.5782, 0.4451, 0.3109], ["O", 0.0304, 0.227, 0.3397], ["O", 0.4328, 0.7127, 0.5492], ["O", 0.0235, 0.6013, 0.5603], ["O", 0.3139, 0.8849, 0.6652], ["O", 0.9272, 0.4536, 0.0053], ["Ba", 0.6811, 0.9082, 0.8359], ["O", 0.2023, 0.7587, 0.5589], ["Ba", 0.7803, 0.5144, 0.3335], ["O", 0.5896, 0.4118, 0.5628], ["O", 0.1725, 0.2184, 0.1584], ["Al", 0.6179, 0.7975, 0.236], ["O", 0.4957, 0.514, 0.1171], ["Ba", 0.9309, 0.7636, 0.2426], ["O", 0.3916, 0.3742, 0.6579], ["Ba", 0.6308, 0.7539, 0.4944], ["Al", 0.107, 0.6808, 0.4799], ["Ba", 0.9835, 0.2649, 0.9168], ["O", 0.9483, 0.2004, 0.1198], ["Ba", 0.7369, 0.285, 0.4965], ["O", 0.8774, 0.8098, 0.8383], ["Al", 0.3544, 0.9251, 0.8002], ["O", 0.079, 0.9204, 0.6953], ["O", 0.0102, 0.9847, 0.9223], ["Al", 0.5138, 0.3092, 0.6172], ["O", 0.6915, 0.1025, 0.8579], ["O", 0.3458, 0.008, 0.2602], ["Ba", 0.3146, 0.4417, 0.8428], ["O", 0.1485, 0.9791, 0.4934], ["O", 0.5373, 0.8537, 0.3357], ["O", 0.0895, 0.6095, 0.0867], ["O", 0.0204, 0.9657, 0.2911], ["O", 0.2013, 0.2652, 0.547], ["O", 0.4771, 0.9909, 0.7893], ["Al", 0.3263, 0.7373, 0.6343], ["O", 0.997, 0.809, 0.0505], ["O", 0.6063, 0.2293, 0.6921], ["O", 0.6731, 0.0577, 0.1442], ["Ba", 0.0828, 0.4172, 0.4332], ["O", 0.3103, 0.1326, 0.9873], ["Al", 0.0271, 0.9325, 0.426], ["Al", 0.7812, 0.0179, 0.5546], ["Al", 0.7992, 0.5053, 0.0594], ["Ba", 0.7454, 0.2104, 0.0387], ["O", 0.3398, 0.6048, 0.9643], ["O", 0.547, 0.2844, 0.1248], ["Al", 0.9976, 0.5088, 0.1184], ["Ba", 0.4964, 0.1801, 0.8816], ["O", 0.8031, 0.2916, 0.8113], ["Al", 0.7091, 0.9274, 0.1138], ["O", 0.2188, 0.8086, 0.1225], ["Al", 0.2323, 0.152, 0.8549], ["O", 0.3777, 0.8142, 0.8842], ["O", 0.1006, 0.1323, 0.789], ["O", 0.6895, 0.0701, 0.4616], ["Al", 0.4775, 0.3874, 0.0542], ["Ba", 0.9066, 0.7936, 0.6352], ["O", 0.1537, 0.7302, 0.9036], ["Al", 0.1808, 0.8945, 0.6034], ["O", 0.8496, 0.5661, 0.7024], ["O", 0.7483, 0.861, 0.2353], ["Ba", 0.3811, 0.9351, 0.0727], ["O", 0.3066, 0.6523, 0.7424], ["O", 0.912, 0.987, 0.4968], ["Ba", 0.2297, 0.138, 0.3587], ["O", 0.8776, 0.5748, 0.1632], ["Ba", 0.5435, 0.6537, 0.9827], ["O", 0.8874, 0.4285, 0.5], ["O", 0.4332, 0.2088, 0.5448], ["O", 0.8106, 0.1256, 0.6461], ["Al", 0.2892, 0.7019, 0.8762], ["Ba", 0.0298, 0.149, 0.5988], ["Al", 0.0983, 0.991, 0.8153], ["O", 0.7022, 0.2545, 0.2975], ["O", 0.589, 0.8428, 0.0988], ["O", 0.7195, 0.9069, 0.6193], ["Ba", 0.9552, 0.6211, 0.8657], ["O", 0.2387, 0.9946, 0.8493], ["O", 0.3383, 0.3604, 0.0691], ["Ba", 0.4189, 0.5134, 0.4853]]}, "structure_after_r2scan": {"lattice_angstrom": [[12.271, 0.126, -0.142], [0.126, 12.416, -0.074], [-0.142, -0.074, 12.423]], "sites_fractional": [["Ba", 0.5132, 0.0323, 0.6086], ["O", 0.7412, 0.5621, 0.944], ["O", 0.8069, 0.6462, 0.4818], ["Ba", 0.3193, 0.8059, 0.3329], ["Al", 0.0452, 0.2701, 0.207], ["Ba", 0.5484, 0.0706, 0.2909], ["O", 0.1859, 0.2824, 0.9289], ["Al", 0.1266, 0.7429, 0.048], ["Al", 0.5467, 0.5549, 0.2521], ["O", 0.0304, 0.7867, 0.4363], ["Al", 0.6491, 0.3386, 0.2009], ["O", 0.6476, 0.6564, 0.2611], ["Ba", 0.6906, 0.4552, 0.7692], ["Al", 0.8826, 0.5561, 0.5673], ["Al", 0.9223, 0.8894, 0.9592], ["Al", 0.3077, 0.2539, 0.6312], ["Ba", 0.1226, 0.0079, 0.1214], ["Ba", 0.2847, 0.549, 0.1674], ["Al", 0.7329, 0.1854, 0.7441], ["O", 0.8035, 0.9418, 0.0213], ["O", 0.3197, 0.1909, 0.757], ["O", 0.7509, 0.3952, 0.1223], ["O", 0.5056, 0.4123, 0.9097], ["Ba", 0.8647, 0.0969, 0.2958], ["O", 0.1911, 0.5955, 0.4075], ["O", 0.0424, 0.4145, 0.2129], ["Al", 0.2591, 0.2573, 0.0529], ["O", 0.4316, 0.6042, 0.3154], ["O", 0.6103, 0.4351, 0.3001], ["O", 0.0321, 0.2268, 0.3419], ["O", 0.4368, 0.7213, 0.5608], ["O", 0.0216, 0.5996, 0.5624], ["O", 0.3137, 0.8899, 0.6743], ["O", 0.9427, 0.4543, 0.0004], ["Ba", 0.6792, 0.9043, 0.832], ["O", 0.2001, 0.7592, 0.5712], ["Ba", 0.8046, 0.5107, 0.3233], ["O", 0.5735, 0.4102, 0.555], ["O", 0.1799, 0.2302, 0.1657], ["Al", 0.6183, 0.7902, 0.2272], ["O", 0.5076, 0.5178, 0.12], ["Ba", 0.9213, 0.7707, 0.2392], ["O", 0.38, 0.3751, 0.6597], ["Ba", 0.6265, 0.7499, 0.481], ["Al", 0.1102, 0.6774, 0.4885], ["Ba", 0.9807, 0.261, 0.9223], ["O", 0.9554, 0.1936, 0.1245], ["Ba", 0.7183, 0.2893, 0.4783], ["O", 0.8759, 0.8183, 0.8458], ["Al", 0.3535, 0.9278, 0.8101], ["O", 0.0762, 0.9265, 0.7], ["O", 0.0097, 0.9941, 0.9286], ["Al", 0.5023, 0.3106, 0.6148], ["O", 0.6958, 0.098, 0.8442], ["O", 0.3318, 0.0077, 0.2605], ["Ba", 0.3056, 0.4435, 0.8446], ["O", 0.1486, 0.9771, 0.4981], ["O", 0.5239, 0.8499, 0.3118], ["O", 0.0948, 0.613, 0.0961], ["O", 0.0263, 0.9599, 0.2926], ["O", 0.1874, 0.2637, 0.5574], ["O", 0.4765, 0.9918, 0.804], ["Al", 0.329, 0.7434, 0.6445], ["O", 0.0005, 0.817, 0.0571], ["O", 0.6005, 0.2323, 0.6888], ["O", 0.6088, 0.0367, 0.0953], ["Ba", 0.081, 0.4143, 0.4434], ["O", 0.3163, 0.1383, 0.9934], ["Al", 0.0296, 0.9271, 0.4274], ["Al", 0.7763, 0.0167, 0.5473], ["Al", 0.8076, 0.4964, 0.0485], ["Ba", 0.7508, 0.1757, 0.0361], ["O", 0.3353, 0.6053, 0.97], ["O", 0.5576, 0.2885, 0.1024], ["Al", 0.0031, 0.512, 0.1186], ["Ba", 0.5017, 0.1829, 0.8924], ["O", 0.8032, 0.2899, 0.8063], ["Al", 0.6922, 0.9223, 0.1006], ["O", 0.227, 0.8032, 0.1306], ["Al", 0.2333, 0.1554, 0.8616], ["O", 0.3755, 0.8151, 0.8911], ["O", 0.0993, 0.1366, 0.793], ["O", 0.6802, 0.0686, 0.4556], ["Al", 0.4822, 0.3971, 0.0474], ["Ba", 0.9058, 0.7952, 0.6372], ["O", 0.1497, 0.7324, 0.909], ["Al", 0.1796, 0.897, 0.611], ["O", 0.841, 0.5809, 0.6989], ["O", 0.7344, 0.8788, 0.2316], ["Ba", 0.4001, 0.9377, 0.0736], ["O", 0.3103, 0.6547, 0.7485], ["O", 0.9093, 0.983, 0.4915], ["Ba", 0.2307, 0.1402, 0.3713], ["O", 0.8778, 0.5804, 0.1493], ["Ba", 0.5423, 0.6422, 0.9651], ["O", 0.8812, 0.4251, 0.5084], ["O", 0.4198, 0.2068, 0.5461], ["O", 0.8054, 0.1287, 0.6342], ["Al", 0.2866, 0.7041, 0.882], ["Ba", 0.0203, 0.1489, 0.6039], ["Al", 0.0963, 0.997, 0.8213], ["O", 0.7034, 0.2289, 0.2713], ["O", 0.5974, 0.8132, 0.0845], ["O", 0.7183, 0.908, 0.6154], ["Ba", 0.948, 0.6251, 0.8692], ["O", 0.2375, 0.9985, 0.8593], ["O", 0.3434, 0.368, 0.0673], ["Ba", 0.3936, 0.5276, 0.4965]]}, "run_times": ["r²SCAN and HSE06 on the channel's crystal in our DFT code (8 atoms): 44 s on 16 vCPUs (Intel Xeon).", "melt and quench of the insulator on the channel with PET-MAD, 10 runs (230 atoms): 974 to 2,464 s each on 16 vCPUs (AMD EPYC).", "r²SCAN relaxation of the stack in our DFT code, 10 runs (230 atoms): 240 to 545 s each on 16 vCPUs (AMD EPYC, Intel Xeon).", "melt, quench and vibrations of the glass with PET-MAD, on its energy's gradient, 6 runs (108 atoms): 2,000 to 3,455 s each on 4 vCPUs (AMD EPYC, Intel Xeon).", "r²SCAN relaxation of the glass in our DFT code, 6 runs (108 atoms): 243 to 555 s each on 16 vCPUs (AMD EPYC, Intel Xeon).", "levels of the glass in our DFT code, once with HSE06 and twice with dielectric-dependent PBE0, 6 runs (108 atoms): 201 to 757 s each on 16 vCPUs (AMD EPYC, Intel Xeon)."]}